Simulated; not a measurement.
{"subject": "Segregation of Zn in place of Si to the coincidence interface of Si-terminated CoSi2(111) with β-Si3N4(0001)", "series": ["Guests in place of Si at the coincidence interface of Si-terminated CoSi2(111) with β-Si3N4(0001), in which the guest changes", "Zn in place of Si at the interfaces of CoSi2 (fluorite), in which the other material or the faces that meet changes"], "method": "Plane-wave PAW r²SCAN, at a cutoff of 510 eV, with no spin–orbit coupling, zero-point energy or entropy. The periodic cell has 116 sites and one guest for every 0.49 nm² of the interface, 7.5 Å from its images. Its size is fixed, and its second interface, whose atoms are held, is 15.3 Å away across the CoSi2. The learned potential PET-MAD proposed forms at the interface from 36 starts. r²SCAN relaxed 4 of those forms, mostly the likeliest to be lowest. The perfect crystal, in a cell of 96 sites, was searched likewise. Throughout, the perfect crystal included, the guest replaces one Si atom. It may prefer another sort of site, which isn't compared here. A guest beside a vacancy wasn't tried, and a large one may lie lower there. Nor was it tried on the sites of the Si3N4 or inside that, where it may lie lower. Relaxations ran to 0.015 eV/Å, looser than the program's default, on 6 k-points with a Gaussian smearing of 0.25 eV. Each energy is a single point on 42 k-points, at a smearing of 0.15 eV, with a search for lower electronic states, extrapolated to no smearing. In those the program solves a few k-points and interpolates to the rest, which isn't its default, and the search's trials take a coarser mesh. The other cells' meshes are about as dense. The other methods are such single points on r²SCAN's lowest structures, scaled to their own volume of CoSi2: PBEsol (480 eV, lengths × 0.9993) and RPBE (480 eV, lengths × 1.0144). Neighbours are an element's atoms up to 1.25 times as far as its nearest. A segregation energy is a form's energy less that of the guest's lowest form in the perfect crystal, so a negative one means that the interface binds it. Whether the guest would dissolve or precipitate isn't tested.", "known_errors": "In our tests on 6 cases at interfaces, twice the area moved the lowest segregation energy by 0.04 eV on average (8% of the mean size, and at most 0.11 eV), and the change in the work of separation by 0.07 eV on average (8% of the mean size, and at most 0.18 eV). Harder searches on other potentials found a form over 0.05 eV lower, in the bulk or at the interface, in none of 20 random cases, and on the faces in 4 of 20. None of those tests had a compound wire or SiO2. ", "lab_check": "Too few measurements could be compared to pass or fail our segregation energies at interfaces. Against the only one, a loosely measured enthalpy at Al's interface with Al₂O₃, r²SCAN bound the guest too weakly, by 57% of the measured size.", "clean_interface": {"method": "r²SCAN", "surface_cells_of_wire_and_partner": [4, 1], "angle_between_their_shortest_lattice_vectors_deg": 0.0, "wire_strain_percent": 0, "partner_principal_strains_percent": [-1.2, -1.2], "wire_thickness_A": 15.3, "partner_thickness_A": 11.9, "wire_atoms_in_a_full_layer": 12, "wire_atoms_added_at_the_interface": 0, "wires_outer_layers": [{"atoms": 12, "spacing_from_the_partners_first_layer_A": 2.38}], "pairs_across_the_interface": {"Co-N": {"shortest_A": 2.93}, "Co-Si": {"shortest_A": 2.3, "within_2.84_A": {"pairs_per_nm2": 6.1, "mean_A": 2.3}}, "Si-N": {"shortest_A": 1.77, "within_2.18_A": {"pairs_per_nm2": 8.2, "mean_A": 1.8}}, "Si-Si": {"shortest_A": 2.6, "within_2.66_A": {"pairs_per_nm2": 6.1, "mean_A": 2.6}}}, "a_layer_of_the_wire": "It has 3 planes, over which its values are means. The outermost plane is 1.64 Å from the partner's first layer.", "work_of_parting_one_layer_within_the_wire_J_m2": 3.13, "found_by": "learned potentials' searches over translations and the number of the wire's formula units, with the lowest forms relaxed in r²SCAN. The orientation and termination were chosen, and the interface was kept sharp."}, "doubts": ["Some of these results are doubtful; see the notes after them."], "in_the_perfect_crystal": [{"form": "in place of Si", "r²SCAN": {"site_without_the_guest": {"neighbours": "4 Co at a mean 2.30 Å and 6 Si at a mean 2.66 Å", "Voronoi_volume_A3": 13.5}, "guest_to_neighbours_A": {"Co": [2.37, 2.37, 2.37, 2.37], "Si": [2.66, 2.67, 2.67, 2.67, 2.67, 2.67]}, "guest_Voronoi_volume_A3": 14.1, "largest_move_of_the_host_A": 0.07, "guest_Bader_charge_e": 0.36}}], "at_the_interface": [{"form": "in place of Si, 2.3 Å from the plane", "such_places_per_nm2": 6.13, "r²SCAN": {"site_without_the_guest": {"neighbours": "4 Co at a mean 2.31 Å and 6 Si at a mean 2.65 Å", "Voronoi_volume_A3": 13.2}, "guest_to_neighbours_A": {"Co": [2.35, 2.38, 2.42, 2.54], "Si": [2.39, 2.54, 2.54, 2.65, 2.79]}, "guest_Voronoi_volume_A3": 13.8, "largest_move_of_the_host_A": 0.2, "guest_Bader_charge_e": 0.31, "segregation_energy_eV": -0.34}}, {"form": "in place of Si, 0.7 Å from the plane", "such_places_per_nm2": 6.13, "r²SCAN": {"site_without_the_guest": {"neighbours": "1 N at a mean 1.77 Å and 3 Co at a mean 2.32 Å", "Voronoi_volume_A3": 13.2}, "guest_to_neighbours_A": {"N": [1.91], "Co": [2.31, 2.53, 2.56], "Si": [2.53, 2.62, 2.72, 2.89, 2.96, 3.02]}, "guest_Voronoi_volume_A3": 14.4, "largest_move_of_the_host_A": 0.2, "guest_Bader_charge_e": 0.56, "segregation_energy_eV": -0.11}}, {"form": "in place of Si, 2.2 Å from the plane (the roomiest site)", "such_places_per_nm2": 2.04, "r²SCAN": {"site_without_the_guest": {"neighbours": "4 Co at a mean 2.31 Å and 6 Si at a mean 2.66 Å", "Voronoi_volume_A3": 13.6}, "guest_to_neighbours_A": {"Co": [2.34, 2.35, 2.35, 2.42], "Si": [2.66, 2.66, 2.66, 2.67, 2.69, 2.69]}, "guest_Voronoi_volume_A3": 14.0, "largest_move_of_the_host_A": 0.08, "guest_Bader_charge_e": 0.34, "segregation_energy_eV": -0.08}}, {"form": "in place of Si, 1.1 Å from the plane (the tightest site)", "such_places_per_nm2": 2.04, "r²SCAN": {"site_without_the_guest": {"neighbours": "1 N at a mean 1.86 Å, 3 Co at a mean 2.24 Å and 6 Si at a mean 2.55 Å", "Voronoi_volume_A3": 11.5}, "guest_to_neighbours_A": {"N": [2.1], "Co": [2.32, 2.32, 2.33], "Si": [2.43, 2.43, 2.43, 2.67, 2.67, 2.67]}, "guest_Voronoi_volume_A3": 12.2, "largest_move_of_the_host_A": 0.11, "guest_Bader_charge_e": 0.36, "segregation_energy_eV": 0.07}}], "lowest_form": {"segregation_energy_eV": {"r²SCAN": -0.34, "PBEsol": -0.27, "RPBE": -0.27}, "agreement": "The methods agree on the sign. In r²SCAN, PBEsol and RPBE the interface binds the guest. They span 0.07 eV, or 21% of the largest."}, "structure": {"about": "The lowest form at the interface, relaxed in r²SCAN, in Å, from the guest outwards. The interface is normal to z.", "cell": [[7.517, 0.0, 0.0], [-3.759, 6.51, 0.0], [3.759, -2.17, 27.273]], "atoms": "Zn 0.00 0.00 0.00; Co -0.07 0.20 -2.34; Co -0.23 2.20 0.87; Si 0.07 -1.77 1.61; Co -2.13 -0.88 0.73; Co 2.21 -0.90 0.87; Si 1.80 1.31 1.23; Si 1.86 -0.85 -1.51; Si -1.96 -0.84 -1.57; Si -0.12 2.36 -1.50; Si -2.15 1.36 1.60; N 0.42 -1.14 3.22; Si 1.80 -3.01 0.07; Si -0.10 -1.95 -3.08; Si 0.18 2.05 3.12; Si 2.01 -0.50 3.11; Si 1.80 1.33 -3.06; Si -3.76 0.47 -0.04; N 1.83 1.30 3.11; Si -1.93 1.34 -3.08; Co 1.81 -3.01 -2.28; Co -2.01 -3.02 -2.27; Co -3.81 0.31 -2.28; N -2.86 1.32 3.22; Si -0.07 0.23 -4.61; Si 3.76 -2.23 1.65; Si -3.85 2.49 -1.52; Co -3.95 2.67 0.84; N -0.54 1.54 4.63; Si -0.38 -1.57 4.66; N -1.93 -0.86 4.65; Si 3.67 -1.89 -3.06; Si -2.10 0.83 4.66; N 2.81 -0.86 4.63; N -0.54 -3.27 4.62; Co -0.07 -1.94 -5.37; Si -4.22 2.36 3.10; Co 1.81 1.32 -5.36; Co -1.95 1.32 -5.37; Si -3.83 0.25 -4.59; N 4.20 -2.77 3.26; Si -1.95 3.49 -4.59; Si 5.37 -3.04 -0.02; N 0.45 -1.10 6.11; Si 0.26 2.00 6.09; Si 2.02 -0.39 6.09; Si 1.81 -0.85 -6.13; N 1.83 1.31 6.07; Si -1.95 -0.85 -6.13; Si 4.21 -1.85 4.68; Si -0.07 2.41 -6.13; Co 3.69 -1.93 -5.35; N -2.92 1.33 6.10; Si -3.83 2.41 -6.13; N -0.56 1.55 7.55; Si -0.36 -1.53 7.57; Si -4.31 2.33 6.08; N -1.93 -0.86 7.57; Si -0.05 -1.91 -7.65; Si -2.14 0.85 7.57; N 4.19 -2.81 6.12; Si 1.82 1.32 -7.66; Si -1.97 1.32 -7.66; N 2.82 -0.87 7.55; Si -5.72 3.49 -4.59; N -0.54 -3.25 7.55; Co 1.87 -0.84 -8.43; Co -1.94 -0.85 -8.43; Si 3.71 -1.96 -7.65; Co -0.08 2.36 -8.43; Si 4.21 -1.88 7.58; N 0.45 -1.09 9.03; Si -0.05 0.18 -9.20; Si 0.25 1.99 9.01; Si 2.02 -0.39 9.01; N 1.82 1.32 9.00; N -2.93 1.33 9.03; Co -3.85 2.44 -8.44; Si 3.20 2.34 9.01; Si -1.94 3.49 -9.11; Si -3.78 0.27 -9.20; N 4.19 -2.81 9.03; N -0.56 1.56 10.47; Si -0.37 -1.54 10.49; N -1.94 -0.85 10.50; Si -2.12 0.85 10.49; N 2.80 -0.87 10.47; Si 1.99 -0.85 -10.69; Si -0.14 2.25 -10.69; N -0.53 -3.25 10.47; Si -1.94 -0.85 -10.79; Si -5.75 3.51 -9.20; Si 4.20 -1.87 10.49; Co 0.06 -0.01 -11.54; Si -3.91 2.55 -10.69; N 0.42 -1.09 11.96; Co -1.94 3.49 -11.37; Si 1.98 -0.37 11.91; Si 0.28 2.03 11.91; Co -3.67 0.46 -11.54; N 1.82 1.32 11.91; Si 1.82 1.32 -11.94; N -2.91 1.31 11.96; Si -0.16 -2.11 -12.30; Si -1.74 1.32 -12.30; Si 3.21 2.30 11.91; Si 3.60 -1.77 -12.30; N 4.19 -2.78 11.96; Co -5.96 3.51 -11.54; N -0.51 1.60 13.35; Si -0.29 -1.62 13.47; N -1.94 -0.85 13.47; N 2.74 -0.85 13.35; Si -2.10 0.96 13.47; N -0.52 -3.31 13.35; Si 4.09 -1.90 13.47"}, "notes_on_the_results": {"doubts": ["This cell is only 7.5 Å wide, so its energies depend on the coverage. "]}, "run_times": ["relaxations with the learned potential PET-MAD, which propose the guest's sites, 2 runs (96 to 116 atoms): 80 to 367 s each on 16 vCPUs (AMD EPYC).", "r²SCAN relaxation, 8 runs (96 to 116 atoms): 70 to 184 s each on 8 vCPUs (AMD EPYC, Intel Xeon).", "r²SCAN single point, with a search for lower electronic states, in the DFT code, 7 runs (96 to 116 atoms): 477 to 2,103 s each on 8 vCPUs (AMD EPYC, Intel Xeon).", "PBEsol stresses of the perfect crystal, for its lattice, in the DFT code (3 atoms): 6 s on 16 vCPUs (AMD EPYC).", "PBEsol single point, with a search for lower electronic states, in the DFT code, 4 runs (96 to 116 atoms): 226 to 503 s each on 8 vCPUs (AMD EPYC, Intel Xeon).", "RPBE stresses of the perfect crystal, for its lattice, in the DFT code (3 atoms): 6 s on 16 vCPUs (AMD EPYC).", "RPBE single point, with a search for lower electronic states, in the DFT code, 4 runs (96 to 116 atoms): 225 to 519 s each on 8 vCPUs (AMD EPYC, Intel Xeon)."]}